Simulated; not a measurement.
{"series": "Core levels of the products of the adsorption of the compounds MCp2 on bare Co(0001)", "what_changes": "the central atom M", "about": "These values are gathered from the members' own records, and the series may have further members that aren't given here. A pair of members is compared in the methods that have both. The methods disagree on it if two put it in opposite orders, each by more than any stated margin, and it's otherwise too close to tell if one is within that margin. Signs are counted likewise. A percentage is null where the mean size is within the margin. Agreement between methods doesn't show that they're right.", "quantities": [{"quantity": "shift of the named atom's line from the free molecule's, in eV", "methods_and_checks": ["Plane-wave PAW DFT in VASP 6.6.1, as the difference of total energies with and without a core hole, corrected on a surface for the hole's periodic images. Each functional takes the same structure, which r²SCAN+rVV10 in our DFT code relaxed, mostly from a learned potential's proposal. Each element's binding energies are tied to one measured line, so the functionals' agreement on their size shows little, and it's their changes between members that test them. The runs have a frozen core, and on our test molecules r²SCAN's 2p shifts of Al, Si, P and S were on average 6 to 7% larger than all-electron PySCF's, by up to 0.6 eV, and some metals' were off by as large a share or more. A small shift whose initial- and final-state parts nearly cancel can be off by a larger one. A member with unlike atoms of an element gives the sort that its note names. Unless the quantity names an element, that atom can be of another element from one member to the next, as the one that binds comes first. Outside metals each face has its own zero, its vacuum level, so a change of binding energy between faces includes that of their potentials, and spectra wouldn't show it as it stands. Members can differ in their site and coverage, and their own records have the known errors."], "members": [{"member": "MgCp2", "note": "2p3/2 of Mg in C5H5Mg, bonded to 5 C, and to 3 Co of the surface; counted from free MgCp2's Mg bonded to 10 C; its sort is unchecked against measurements", "r²SCAN": -1.72, "RPBE": -1.88, "PBEsol": -1.63}, {"member": "RuCp2", "note": "3d5/2 of Ru in C10H9Ru, bonded to 10 C; counted from free RuCp2's Ru bonded to 10 C; its sort is unchecked against measurements", "r²SCAN": -0.23, "RPBE": -0.44, "PBEsol": -0.26}], "agreement": {"margin": 0.1, "all methods": {"on_each_member's_sign": {"agree": 2, "disagree": 0}, "on_each_pair's_order": {"agree": 1, "disagree": 0}}, "RPBE against r²SCAN": {"on_each_member's_sign": {"agree": 2, "disagree": 0}, "on_each_pair's_order": {"agree": 1, "disagree": 0}, "mean_difference": -0.185, "mean_absolute_difference_as_percent_of_the_mean_size": 19.0, "mean_absolute_difference_in_changes_between_members_as_percent_of_their_mean_size": 3.4}, "PBEsol against r²SCAN": {"on_each_member's_sign": {"agree": 2, "disagree": 0}, "on_each_pair's_order": {"agree": 1, "disagree": 0}, "mean_difference": 0.03, "mean_absolute_difference_as_percent_of_the_mean_size": 6.2, "mean_absolute_difference_in_changes_between_members_as_percent_of_their_mean_size": 8.1}}}, {"quantity": "C 1s binding energy from the Fermi level, in eV", "methods_and_checks": ["Plane-wave PAW DFT in VASP 6.6.1, as the difference of total energies with and without a core hole, corrected on a surface for the hole's periodic images. Each functional takes the same structure, which r²SCAN+rVV10 in our DFT code relaxed, mostly from a learned potential's proposal. Each element's binding energies are tied to one measured line, so the functionals' agreement on their size shows little, and it's their changes between members that test them. The runs have a frozen core, and on our test molecules r²SCAN's 2p shifts of Al, Si, P and S were on average 6 to 7% larger than all-electron PySCF's, by up to 0.6 eV, and some metals' were off by as large a share or more. A small shift whose initial- and final-state parts nearly cancel can be off by a larger one. A member with unlike atoms of an element gives the sort that its note names. Unless the quantity names an element, that atom can be of another element from one member to the next, as the one that binds comes first. Outside metals each face has its own zero, its vacuum level, so a change of binding energy between faces includes that of their potentials, and spectra wouldn't show it as it stands. Members can differ in their site and coverage, and their own records have the known errors."], "members": [{"member": "MgCp2", "note": "1s of C in C5H5, bonded to H and 2 C, and to Co of the surface; its sort is unchecked against measurements", "r²SCAN": 283.95, "RPBE": 284.01, "PBEsol": 284.09}, {"member": "CoCp2", "note": "1s of C in C10H8Co, bonded to 2 C and Co, and to 2 Co of the surface; its sort is unchecked against measurements", "r²SCAN": 284.12, "RPBE": 284.21, "PBEsol": 284.37}, {"member": "RuCp2", "note": "1s of C in C10H9Ru, bonded to 2 C and Ru, and to 3 Co of the surface; its sort is unchecked against measurements", "r²SCAN": 284.19, "RPBE": 284.33, "PBEsol": 284.48}], "agreement": {"margin": 0.1, "all methods": {"on_each_member's_sign": {"agree": 3, "disagree": 0}, "on_each_pair's_order": {"agree": 2, "disagree": 0, "too_close_to_tell": 1}}, "RPBE against r²SCAN": {"on_each_member's_sign": {"agree": 3, "disagree": 0}, "on_each_pair's_order": {"agree": 2, "disagree": 0, "too_close_to_tell": 1}, "mean_difference": 0.0967, "mean_absolute_difference_as_percent_of_the_mean_size": 0.0, "mean_absolute_difference_in_changes_between_members_as_percent_of_their_mean_size": 33.3}, "PBEsol against r²SCAN": {"on_each_member's_sign": {"agree": 3, "disagree": 0}, "on_each_pair's_order": {"agree": 2, "disagree": 0, "too_close_to_tell": 1}, "mean_difference": 0.227, "mean_absolute_difference_as_percent_of_the_mean_size": 0.1, "mean_absolute_difference_in_changes_between_members_as_percent_of_their_mean_size": 62.5}}}, {"quantity": "shift from the substrate's own line, of a surface atom that the species has changed, in eV", "methods_and_checks": ["Plane-wave PAW DFT in VASP 6.6.1, as the difference of total energies with and without a core hole, corrected on a surface for the hole's periodic images. Each functional takes the same structure, which r²SCAN+rVV10 in our DFT code relaxed, mostly from a learned potential's proposal. Each element's binding energies are tied to one measured line, so the functionals' agreement on their size shows little, and it's their changes between members that test them. The runs have a frozen core, and on our test molecules r²SCAN's 2p shifts of Al, Si, P and S were on average 6 to 7% larger than all-electron PySCF's, by up to 0.6 eV, and some metals' were off by as large a share or more. A small shift whose initial- and final-state parts nearly cancel can be off by a larger one. A member with unlike atoms of an element gives the sort that its note names. Unless the quantity names an element, that atom can be of another element from one member to the next, as the one that binds comes first. Outside metals each face has its own zero, its vacuum level, so a change of binding energy between faces includes that of their potentials, and spectra wouldn't show it as it stands. Members can differ in their site and coverage, and their own records have the known errors."], "members": [{"member": "MgCp2", "note": "2p3/2 of surface Co bonded to 9 Co, and to C of the species; its own record has a doubt; its sort is unchecked against measurements", "r²SCAN": -0.04, "RPBE": -0.11, "PBEsol": -0.13}, {"member": "CoCp2", "note": "2p3/2 of surface Co bonded to 9 Co, and to C of the species; its own record has a doubt; its sort is unchecked against measurements", "r²SCAN": 0.06, "RPBE": 0.01, "PBEsol": -0.01}, {"member": "RuCp2", "note": "2p3/2 of surface Co bonded to 9 Co, and to C of the species; its own record has a doubt; its sort is unchecked against measurements", "r²SCAN": -0.15, "RPBE": -0.21, "PBEsol": -0.21}], "agreement": {"margin": 0.1, "all methods": {"on_each_member's_sign": {"agree": 1, "disagree": 0, "too_close_to_tell": 2}, "on_each_pair's_order": {"agree": 1, "disagree": 0, "too_close_to_tell": 2}}, "RPBE against r²SCAN": {"on_each_member's_sign": {"agree": 1, "disagree": 0, "too_close_to_tell": 2}, "on_each_pair's_order": {"agree": 1, "disagree": 0, "too_close_to_tell": 2}, "mean_difference": -0.06, "mean_absolute_difference_as_percent_of_the_mean_size": null, "mean_absolute_difference_in_changes_between_members_as_percent_of_their_mean_size": 9.5}, "PBEsol against r²SCAN": {"on_each_member's_sign": {"agree": 1, "disagree": 0, "too_close_to_tell": 2}, "on_each_pair's_order": {"agree": 1, "disagree": 0, "too_close_to_tell": 2}, "mean_difference": -0.0733, "mean_absolute_difference_as_percent_of_the_mean_size": null, "mean_absolute_difference_in_changes_between_members_as_percent_of_their_mean_size": 14.3}}}]}